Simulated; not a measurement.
{"material": "Ba(110) on LaScO₃(100) (orthorhombic perovskite structure)", "family": "metal films on oxides and halides", "design": {"metal": "Ba(110)", "substrate": "LaScO3(100)"}, "interface": "Ba(110) on LaScO₃(100) (orthorhombic perovskite structure)", "metal_structure": "bcc", "model": "A clean film on a clean face, at 0 K. It is strained to a common cell with at least six of its atoms to a layer, and never to a smaller one or a multiple of that, even where the two lattices match, so it usually meets the face at many different sites. The work of adhesion is the work to part them, or twice the metal's surface energy if that is less. The contact angle follows from it by the Young–Dupré equation.", "method": "r²SCAN+rVV10 with PAW at 450 eV, in the DFT code. The learned potential PET-MAD searched for the face's reconstruction and the film's placing, and DFT relaxed the lowest that it found, with the ceramic's lower half held and the film's outer layers rigid. There is no dipole correction. Each material's crystal and surface energy, and an insulator's band edges, were calculated once beforehand, and aren't among this design's timed runs.", "check_against_measurements": {"summary": "The work of adhesion was compared with published wetting, mostly read at second hand (Harding 1970, Ogino 1973, Li 1992, Gladkikh 2015, and others). Nearly all is of liquid drops, whose works were divided by 0.78, the median ratio of the liquids' measured tensions to the calculated surface energies. On 46 pairs, changes were 0.73 J/m² off, against 0.84 for predicting none, but changes of substrate alone were no better than predicting none, and Fe, Co and Ni on silica came out about 1 J/m² too low. So the least change is supported only for a change of metal. A single contact angle, fitted to all pairs, does better, at 0.60. Pairs that reacted in the laboratory were left out, though some are allowed here, such as Ti on MgO. The angle was not scored, and the height and the barrier are unchecked. Three pairs that were found later, on Y₂O₃ and BaTiO₃, were missed by 0.4 to 0.6 J/m², and leave those figures nearly as they are. Only 16 of the listed crystals were compared, so the rest are unchecked, as are films of Sb, Bi and compounds.", "properties": {"work of adhesion": {"bar": "missed, with an error in a change of 0.73 J/m² where at most 0.45 was allowed, and 73% of signs right where 80% were needed", "least_change_taken_as_resolved": "0.8 J/m²"}}, "failed": {"a work of adhesion's change between two substrates": "an error in a change of 0.68 J/m², against a bar of 0.45 and 0.60 for predicting no change"}}, "work_of_adhesion_J_per_m2": 0.8, "work_to_part_J_per_m2": 0.88, "work_to_part_before_sides_relax_J_per_m2": 1.09, "work_to_part_by_PET_MAD_J_per_m2": 0.69, "given_back_as_sides_relax_J_per_m2": {"film": 0.04, "ceramic": 0.18}, "contact_angle_degrees": 0, "metal_surface_energy_J_per_m2": 0.4, "ceramic_surface_energy_mean_of_both_faces_J_per_m2": 1.45, "first_layer_above_highest_ceramic_atom_angstrom": 2.46, "first_layer_to_nearest_ceramic_atom": {"Ba–O": {"least_angstrom": 2.51, "mean_angstrom": 2.91, "film_atoms": 8, "film_atoms_near_the_least": 6, "near_means_within_angstrom": 0.35}, "Ba–La": {"least_angstrom": 3.89, "mean_angstrom": 4.21, "film_atoms": 8, "film_atoms_near_the_least": 4, "near_means_within_angstrom": 0.35}, "Ba–Sc": {"least_angstrom": 3.55, "mean_angstrom": 3.97, "film_atoms": 8, "film_atoms_near_the_least": 2, "near_means_within_angstrom": 0.35}}, "in_the_top_angstrom_of_a_cell_of_the_bare_face": "4 O, 1 La and 2 Sc", "area_angstrom2": 137.2, "film_principal_strains": [-0.0132, -0.0206], "angle_as_laid_between_film_shortest_in_plane_bond_and_face_shortest_repeat_degrees": 0.0, "k_mesh": [3, 2, 1], "electron_barrier_with_HSE06_edges_eV": 1.27, "ceramic_HSE06_gap_on_its_mesh_eV": 5.86, "barrier_range_over_the_middle_atoms_eV": 0.19, "barrier_definition": "The bulk's HSE06 conduction edge, lined up on the electrostatic potential at the slab's middle atoms, less the slab's r²SCAN+rVV10 Fermi level. The range is the span of those atoms' line-ups. That span is between single sites of a thin, relaxed slab, and isn't the mean's error. In 173 test designs the innermost atoms alone moved the mean by at most about 0.25 eV.", "bulk_HSE06_and_r2SCAN_edges_seconds_on_16_CPUs": 309, "crystals": ["LaScO₃ is indexed in Pnma, with a = 5.776 Å, b = 8.071 Å, c = 5.665 Å, as DFT relaxed it. It started from the Crystallography Open Database's entry 1532823, which PET-MAD relaxed first."], "structure_relaxed_by_PET_MAD": {"cell_angstrom": [[-8.071, 5.665, 0.0], [-8.071, -11.329, 0.0], [0.0, 0.0, 34.707]], "elements": ["O", "O", "O", "O", "O", "O", "La", "La", "La", "O", "O", "O", "Sc", "Sc", "Sc", "Sc", "Sc", "Sc", "O", "O", "O", "La", "La", "La", "O", "O", "O", "O", "O", "O", "O", "O", "O", "O", "O", "O", "La", "La", "La", "O", "O", "O", "Sc", "Sc", "Sc", "Sc", "Sc", "Sc", "O", "O", "O", "La", "La", "La", "O", "O", "O", "O", "O", "O", "O", "O", "O", "O", "O", "O", "La", "La", "La", "O", "O", "O", "Sc", "Sc", "Sc", "Sc", "Sc", "Sc", "O", "O", "O", "La", "La", "La", "O", "O", "O", "O", "O", "O", "O", "O", "O", "O", "O", "O", "La", "La", "La", "O", "O", "O", "Sc", "Sc", "Sc", "Sc", "Sc", "Sc", "O", "O", "O", "La", "La", "La", "O", "O", "O", "O", "O", "O", "Ba", "Ba", "Ba", "Ba", "Ba", "Ba", "Ba", "Ba", "Ba", "Ba", "Ba", "Ba", "Ba", "Ba", "Ba", "Ba", "Ba", "Ba", "Ba", "Ba", "Ba", "Ba", "Ba", "Ba", "Ba", "Ba", "Ba", "Ba", "Ba", "Ba", "Ba", "Ba"], "positions_angstrom": [[-12.227, -4.773, 5.501], [-4.155, 0.891, 5.501], [-4.155, -4.773, 5.501], [-7.952, -10.438, 5.5], [-7.952, 0.891, 5.5], [-7.952, -4.773, 5.5], [-10.09, 0.109, 6.211], [-10.09, -5.555, 6.211], [-2.018, 0.109, 6.211], [-6.054, -7.992, 6.114], [-6.054, 3.338, 6.114], [-6.054, -2.327, 6.114], [-7.97, -2.997, 6.434], [-7.97, -8.661, 6.434], [-7.97, 2.668, 6.434], [-12.209, -2.997, 6.433], [-4.138, 2.668, 6.433], [-4.138, -2.997, 6.433], [-10.09, -3.208, 6.499], [-10.09, -8.872, 6.499], [-10.09, 2.457, 6.499], [-14.126, -5.694, 6.536], [-6.055, -0.03, 6.536], [-6.055, -5.694, 6.536], [-11.725, -1.199, 7.526], [-11.725, -6.863, 7.526], [-3.653, -1.199, 7.526], [-8.454, -1.199, 7.526], [-8.454, -6.863, 7.526], [-8.454, 4.466, 7.526], [-12.518, -3.946, 8.154], [-4.447, 1.719, 8.154], [-4.447, -3.946, 8.154], [-7.659, -9.612, 8.153], [-7.659, 1.718, 8.153], [-7.659, -3.947, 8.153], [-10.09, -2.731, 8.971], [-10.09, -8.396, 8.971], [-2.019, -2.731, 8.971], [-6.054, -6.23, 9.076], [-14.125, -6.23, 9.076], [-6.054, -0.566, 9.076], [-8.049, -5.694, 9.234], [-8.049, 5.636, 9.234], [-8.049, -0.029, 9.234], [-12.13, -5.694, 9.233], [-4.059, -0.029, 9.233], [-4.059, -5.694, 9.233], [-10.09, -5.135, 9.326], [-2.018, 0.529, 9.326], [-10.09, 0.529, 9.326], [-14.125, -2.891, 9.602], [-6.054, 2.774, 9.602], [-6.054, -2.891, 9.602], [-11.69, -1.675, 10.446], [-11.69, -7.339, 10.446], [-3.618, -1.675, 10.446], [-8.489, -1.675, 10.446], [-8.489, -7.339, 10.446], [-8.489, 3.99, 10.446], [-12.502, -4.513, 11.012], [-4.42, 1.144, 11.021], [-4.411, -4.519, 11.018], [-7.689, -10.179, 11.013], [-7.679, 1.148, 11.019], [-7.693, -4.527, 11.027], [-10.106, -0.039, 11.799], [-10.08, -5.706, 11.787], [-2.007, -0.052, 11.806], [-6.061, -7.99, 12.178], [-6.046, 3.354, 12.117], [-6.059, -2.319, 12.119], [-8.115, -2.843, 12.161], [-8.123, -8.507, 12.166], [-8.101, 2.831, 12.17], [-12.061, -2.834, 12.16], [-3.996, 2.821, 12.162], [-4.003, -2.84, 12.173], [-10.091, -3.389, 12.386], [-10.095, -9.065, 12.387], [-10.088, 2.277, 12.392], [-14.146, -5.579, 12.387], [-6.046, 0.086, 12.382], [-6.036, -5.564, 12.409], [-11.677, -1.119, 13.346], [-11.631, -6.801, 13.324], [-3.574, -1.134, 13.345], [-8.528, -1.126, 13.313], [-8.547, -6.81, 13.354], [-8.521, 4.538, 13.354], [-12.426, -3.976, 13.92], [-4.353, 1.696, 13.969], [-4.415, -3.975, 13.931], [-7.754, -9.659, 13.928], [-7.695, 1.706, 13.928], [-7.762, -3.964, 13.967], [-10.083, -2.793, 14.858], [-10.109, -8.495, 14.85], [-10.073, 2.872, 14.826], [-6.077, -6.064, 14.801], [-14.11, -6.067, 14.805], [-6.053, -0.417, 14.804], [-8.175, -5.777, 15.013], [-8.147, 5.592, 15.058], [-8.168, -0.054, 14.928], [-11.996, -5.734, 14.941], [-3.954, -0.118, 15.013], [-12.033, -0.055, 15.043], [-10.089, -5.081, 15.421], [-2.03, 0.556, 15.412], [-10.086, 0.584, 15.322], [-6.045, -8.37, 15.019], [-6.019, 2.959, 15.157], [-6.097, -2.727, 15.147], [-11.96, -1.851, 16.08], [-11.957, -7.418, 16.14], [-3.878, -1.878, 16.151], [-8.247, -1.738, 16.134], [-8.246, -7.542, 16.144], [-8.203, 3.792, 16.093], [-16.158, -3.16, 18.432], [-12.146, -1.894, 18.582], [-20.148, -8.82, 18.452], [-16.181, -7.572, 18.603], [-12.13, -6.409, 18.508], [-16.103, 0.879, 18.706], [-16.168, -12.089, 18.5], [-20.177, -4.778, 18.72], [-18.142, -1.974, 22.087], [-14.148, -0.524, 22.154], [-22.214, -7.632, 22.1], [-18.228, -6.196, 22.132], [-14.16, -4.777, 22.056], [-10.098, -3.405, 22.111], [-18.19, -10.448, 22.056], [-14.137, -9.056, 22.124], [-16.182, -3.4, 25.665], [-12.146, -1.984, 25.665], [-20.218, -9.064, 25.665], [-16.182, -7.648, 25.665], [-12.146, -6.232, 25.665], [-16.182, 0.849, 25.665], [-16.182, -11.896, 25.665], [-20.218, -4.816, 25.665], [-18.2, -1.984, 29.207], [-14.164, -0.567, 29.207], [-22.236, -7.648, 29.207], [-18.2, -6.232, 29.207], [-14.164, -4.816, 29.207], [-10.128, -3.4, 29.207], [-18.2, -10.48, 29.207], [-14.164, -9.064, 29.207]]}, "structure_relaxed_by_DFT": {"cell_angstrom": [[-8.071, 5.665, 0.0], [-8.071, -11.329, 0.0], [0.0, 0.0, 34.707]], "elements": ["O", "O", "O", "O", "O", "O", "La", "La", "La", "O", "O", "O", "Sc", "Sc", "Sc", "Sc", "Sc", "Sc", "O", "O", "O", "La", "La", "La", "O", "O", "O", "O", "O", "O", "O", "O", "O", "O", "O", "O", "La", "La", "La", "O", "O", "O", "Sc", "Sc", "Sc", "Sc", "Sc", "Sc", "O", "O", "O", "La", "La", "La", "O", "O", "O", "O", "O", "O", "O", "O", "O", "O", "O", "O", "La", "La", "La", "O", "O", "O", "Sc", "Sc", "Sc", "Sc", "Sc", "Sc", "O", "O", "O", "La", "La", "La", "O", "O", "O", "O", "O", "O", "O", "O", "O", "O", "O", "O", "La", "La", "La", "O", "O", "O", "Sc", "Sc", "Sc", "Sc", "Sc", "Sc", "O", "O", "O", "La", "La", "La", "O", "O", "O", "O", "O", "O", "Ba", "Ba", "Ba", "Ba", "Ba", "Ba", "Ba", "Ba", "Ba", "Ba", "Ba", "Ba", "Ba", "Ba", "Ba", "Ba", "Ba", "Ba", "Ba", "Ba", "Ba", "Ba", "Ba", "Ba", "Ba", "Ba", "Ba", "Ba", "Ba", "Ba", "Ba", "Ba"], "positions_angstrom": [[-12.227, -4.773, 5.501], [-4.155, 0.891, 5.501], [-4.155, -4.773, 5.501], [-7.952, -10.438, 5.5], [-7.952, 0.891, 5.5], [-7.952, -4.773, 5.5], [-10.09, 0.109, 6.211], [-10.09, -5.555, 6.211], [-2.018, 0.109, 6.211], [-6.054, -7.992, 6.114], [-6.054, 3.338, 6.114], [-6.054, -2.327, 6.114], [-7.97, -2.997, 6.434], [-7.97, -8.661, 6.434], [-7.97, 2.668, 6.434], [-12.209, -2.997, 6.433], [-4.138, 2.668, 6.433], [-4.138, -2.997, 6.433], [-10.09, -3.208, 6.499], [-10.09, -8.872, 6.499], [-10.09, 2.457, 6.499], [-14.126, -5.694, 6.536], [-6.055, -0.03, 6.536], [-6.055, -5.694, 6.536], [-11.725, -1.199, 7.526], [-11.725, -6.863, 7.526], [-3.653, -1.199, 7.526], [-8.454, -1.199, 7.526], [-8.454, -6.863, 7.526], [-8.454, 4.466, 7.526], [-12.518, -3.946, 8.154], [-4.447, 1.719, 8.154], [-4.447, -3.946, 8.154], [-7.659, -9.612, 8.153], [-7.659, 1.718, 8.153], [-7.659, -3.947, 8.153], [-10.09, -2.731, 8.971], [-10.09, -8.396, 8.971], [-2.019, -2.731, 8.971], [-6.054, -6.23, 9.076], [-14.125, -6.23, 9.076], [-6.054, -0.566, 9.076], [-8.049, -5.694, 9.234], [-8.049, 5.636, 9.234], [-8.049, -0.029, 9.234], [-12.13, -5.694, 9.233], [-4.059, -0.029, 9.233], [-4.059, -5.694, 9.233], [-10.09, -5.135, 9.326], [-2.018, 0.529, 9.326], [-10.09, 0.529, 9.326], [-14.125, -2.891, 9.602], [-6.054, 2.774, 9.602], [-6.054, -2.891, 9.602], [-11.69, -1.675, 10.446], [-11.69, -7.339, 10.446], [-3.618, -1.675, 10.446], [-8.489, -1.675, 10.446], [-8.489, -7.339, 10.446], [-8.489, 3.99, 10.446], [-12.498, -4.516, 10.976], [-4.423, 1.142, 10.984], [-4.426, -4.521, 10.98], [-7.684, -10.181, 10.974], [-7.675, 1.145, 10.981], [-7.691, -4.524, 10.987], [-10.099, -0.06, 11.84], [-10.078, -5.719, 11.833], [-2.022, -0.065, 11.838], [-6.056, -7.994, 12.055], [-6.05, 3.345, 12.028], [-6.058, -2.32, 12.03], [-8.097, -2.859, 12.18], [-8.105, -8.522, 12.179], [-8.091, 2.81, 12.173], [-12.074, -2.848, 12.172], [-4.012, 2.805, 12.173], [-4.021, -2.864, 12.186], [-10.086, -3.389, 12.343], [-10.095, -9.065, 12.334], [-10.09, 2.271, 12.336], [-14.136, -5.602, 12.388], [-6.044, 0.062, 12.406], [-6.055, -5.598, 12.417], [-11.69, -1.13, 13.297], [-11.668, -6.808, 13.288], [-3.603, -1.149, 13.312], [-8.489, -1.134, 13.29], [-8.517, -6.816, 13.316], [-8.505, 4.528, 13.298], [-12.46, -3.992, 13.892], [-4.388, 1.675, 13.935], [-4.447, -3.996, 13.906], [-7.706, -9.671, 13.894], [-7.68, 1.69, 13.904], [-7.719, -3.997, 13.94], [-10.069, -2.826, 14.868], [-10.128, -8.504, 14.838], [-10.075, 2.849, 14.816], [-6.069, -6.173, 14.735], [-14.12, -6.122, 14.742], [-6.046, -0.469, 14.756], [-8.14, -5.812, 15.041], [-8.135, 5.568, 15.007], [-8.144, -0.066, 14.955], [-12.029, -5.748, 14.95], [-3.97, -0.139, 15.03], [-12.058, -0.088, 15.018], [-10.081, -5.138, 15.266], [-2.025, 0.526, 15.256], [-10.097, 0.55, 15.194], [-6.034, -8.446, 15.137], [-6.025, 2.908, 15.227], [-6.106, -2.756, 15.223], [-11.923, -1.85, 16.047], [-11.941, -7.439, 16.088], [-3.839, -1.892, 16.114], [-8.266, -1.759, 16.098], [-8.262, -7.589, 16.095], [-8.233, 3.819, 16.049], [-16.237, -2.975, 18.457], [-12.116, -1.906, 18.546], [-20.094, -8.773, 18.444], [-16.19, -7.498, 18.554], [-12.046, -6.405, 18.456], [-15.996, 1.042, 18.876], [-16.198, -11.989, 18.459], [-20.262, -4.802, 18.834], [-18.171, -1.934, 22.153], [-14.139, -0.525, 22.26], [-22.198, -7.591, 22.151], [-18.192, -6.17, 22.229], [-14.148, -4.753, 22.09], [-10.094, -3.36, 22.19], [-18.18, -10.432, 22.105], [-14.139, -8.994, 22.218], [-16.172, -3.382, 25.741], [-12.137, -1.966, 25.741], [-20.208, -9.046, 25.741], [-16.172, -7.63, 25.741], [-12.137, -6.214, 25.741], [-16.172, 0.867, 25.741], [-16.172, -11.878, 25.741], [-20.208, -4.798, 25.741], [-18.19, -1.966, 29.283], [-14.155, -0.549, 29.283], [-22.226, -7.63, 29.283], [-18.19, -6.214, 29.283], [-14.155, -4.798, 29.283], [-10.119, -3.382, 29.283], [-18.19, -10.462, 29.283], [-14.155, -9.046, 29.283]]}, "work_of_adhesion_is_capped": "The calculated work to part is larger than the metal's own work of cohesion, so the work of adhesion is the latter. The work to part is the interface's, and a margin of under about 0.1 J/m² doesn't settle which would break first.", "run_times": ["search of a film's placings with PET-MAD (152 atoms): 160 s on 16 vCPUs (Intel Xeon).", "r²SCAN+rVV10 relaxation of a slab, 5 runs (32 to 152 atoms): 27 to 616 s each on 16 vCPUs (AMD EPYC, Intel Xeon).", "r²SCAN+rVV10 levels of a slab (152 atoms): 148 s on 16 vCPUs (AMD EPYC)."]}